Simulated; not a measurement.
{"material": "4 layers of GaS, stacked as AbbA BccB CaaC AccA", "series": ["4 layers of GaS: the stacking changes"], "method": "Plane-wave PAW DFT in VASP, with static nuclei and a dipole correction, for a free-standing stack. It's relaxed in r²SCAN+rVV10 at 480 eV and 12×12 k-points, and again in each of rev-vdW-DF2, optB86b-vdW and LDA, on that method's own lattice. The lattice is the lone layer's. HSE06-D3(BJ) gives single points on the r²SCAN+rVV10 structures, at 350 eV and 6×6 k-points. Levels are generalised Kohn–Sham ones, on the mesh and the lines of symmetry, or for HSE06 on its mesh and at the main method's edges and valleys. Spin–orbit coupling is left out unless it's named, and starts with spin were tried in r²SCAN+rVV10. Each layer's type of structure is assumed, and it may never have been made in that form. The stacking is chosen, and keeps its threefold symmetry. It needn't be the lowest. The FFT grids are set by hand, so that compared runs share them, and VASP warns wherever one is under its accurate size.", "definitions": "A stacking's letters are its planes' sites from the bottom, with capitals for the anions and a space between layers. Two layers are parallel if the sites run the same way from the first plane of each to its second. The binding energy is against the layers alone on the same lattice, per area of one interface, and a spacing is between the facing planes of atoms. The potential's step is the electrostatic potential in the vacuum above less that below, and so is positive where the dipole points up. An electron's vacuum level is that much higher below than above. The polarisation is the dipole per area, which is ε₀ times the step. The moved electrons are those that cross the middle of a gap as the layers are put together.", "known_errors": ["Against measurements, r²SCAN+rVV10's mean absolute error, as a share of their mean, is 16% for the steps of BN's and four dichalcogenides' parallel stacks of 2 to 6 layers (chiefly Wang et al., arXiv:2108.07659, and Cao et al., arXiv:2407.20303; 14 values, mostly too low; 18% in changes between like cases, with 13 of 16 the right way; mark met); 0.3% for hexagonal layers' lattice constants, against their bulk crystals' (11 values, mostly too high; 2.2% in changes between like cases, with 53 of 53 the right way; mark met); 1.6% for the distances between layers' middles, against their bulk crystals' (13 values, mostly too high; 3.4% in changes between like cases, with 67 of 67 the right way; mark met). The marks are our own, and were set beforehand.", "r²SCAN+rVV10's steps are 10% off measured ones in bilayers and 20% in thicker stacks, for BN and dichalcogenides. It puts MoS₂'s above those of WS₂, MoSe₂ and WSe₂, where the one study of all four puts it lowest.", "The LDA has no long-range dispersion. Its binding energies in an early sample of bilayers differ from r²SCAN+rVV10's by 34% (144 cases, mostly below, and 50% at worst).", "Band edges and gaps weren't checked against measurements. These methods' gaps, HSE06's included, are usually under a free layer's quasiparticle gap."], "layers": [{"layer": "GaS", "structure": "of GaSe's type", "r²SCAN+rVV10": {"own_lattice_constant_A": 3.576, "strain_percent": 0.0, "size_of_its_own_step_V": 0.0}}], "each_layer_against_the_one_below": ["parallel", "parallel", "antiparallel"], "lattice_constant_A": {"r²SCAN+rVV10": 3.576, "rev-vdW-DF2": 3.6, "optB86b-vdW": 3.592, "LDA": 3.532}, "binding_energy_meV_per_A2": {"r²SCAN+rVV10": 15.58, "LDA": 8.46}, "spacings_from_the_bottom_A": {"r²SCAN+rVV10": [3.188, 3.182, 3.209], "rev-vdW-DF2": [3.131, 3.125, 3.163], "optB86b-vdW": [3.126, 3.121, 3.157], "LDA": [3.014, 3.013, 3.06]}, "potential's_step_mV": {"r²SCAN+rVV10": -20.8, "rev-vdW-DF2": -32.1, "optB86b-vdW": -30.8, "LDA": -46.6, "HSE06-D3(BJ)": -14.1}, "methods_agree_on_its_sign": "yes", "polarisation_pC_per_m": {"r²SCAN+rVV10": -0.184, "rev-vdW-DF2": -0.284, "optB86b-vdW": -0.273, "LDA": -0.413, "HSE06-D3(BJ)": -0.125}, "rise_of_the_mean_potential_at_the_atoms_from_each_layer_to_the_next_mV": {"r²SCAN+rVV10": [-4.4, -10.0, -5.9], "rev-vdW-DF2": [-9.1, -16.1, -7.0], "rev-vdW-DF2 with spin–orbit coupling": [-9.1, -16.2, -6.9], "optB86b-vdW": [-8.4, -15.3, -7.0], "LDA": [-17.8, -23.2, -5.5], "HSE06": [0.0, -6.7, -7.0]}, "electrons_moved_up_across_each_gap_1e12_per_cm2": {"r²SCAN+rVV10": [0.48, 0.51, 0.02]}, "gap_eV": {"r²SCAN+rVV10": 2.075, "rev-vdW-DF2": 1.751, "rev-vdW-DF2 with spin–orbit coupling": 1.749, "optB86b-vdW": 1.797, "LDA": 1.604, "HSE06": 2.548}, "valence_and_conduction_edges_against_the_vacuum_above_eV": {"r²SCAN+rVV10": [-5.977, -3.901], "rev-vdW-DF2": [-5.935, -4.184], "rev-vdW-DF2 with spin–orbit coupling": [-5.933, -4.183], "optB86b-vdW": [-5.907, -4.11], "LDA": [-5.826, -4.221], "HSE06": [-6.279, -3.731]}, "their_places": {"r²SCAN+rVV10": ["0.07 of the way from Γ to K, with 13%, 37%, 37% and 13% on the layers from the bottom", "M, with 12%, 32%, 40% and 17% on the layers from the bottom"], "rev-vdW-DF2 with spin–orbit coupling": ["0.10 of the way from Γ to K, with 13%, 36%, 37% and 14% on the layers from the bottom", "Γ, with 22%, 32%, 29% and 17% on the layers from the bottom"], "HSE06": ["Γ, with 13%, 37%, 37% and 13% on the layers from the bottom", "M, with 10%, 29%, 42% and 19% on the layers from the bottom"]}, "r²SCAN+rVV10_structure": {"cell_A": [[3.0972, -1.7882, 0.0], [3.0972, 1.7882, 0.0], [0.0, 0.0, 42.0]], "fractional_positions": {"S": "0.0000 0.0000 0.1676; 0.0000 0.0000 0.2769; 0.3333 0.3333 0.3528; 0.3333 0.3333 0.4620; 0.6667 0.6667 0.5378; 0.6667 0.6667 0.6470; 0.0000 0.0000 0.7234; 0.0000 0.0000 0.8327", "Ga": "0.3333 0.3333 0.1932; 0.3333 0.3333 0.2512; 0.6667 0.6667 0.3784; 0.6667 0.6667 0.4364; 0.0000 0.0000 0.5634; 0.0000 0.0000 0.6214; 0.6667 0.6667 0.7490; 0.6667 0.6667 0.8070"}}, "run_times": ["r²SCAN+rVV10 relaxation in VASP, 2 runs (4 atoms): 421 to 464 s each on 8 vCPUs (AMD EPYC).", "r²SCAN+rVV10 relaxation in VASP (16 atoms): 1,719 s on 32 vCPUs (Intel Xeon).", "r²SCAN+rVV10 relaxation in VASP (4 atoms): 190 s on 16 vCPUs (Intel Xeon).", "r²SCAN+rVV10 single point and bands in VASP (16 atoms): 1,177 s on 32 vCPUs (AMD EPYC).", "rev-vdW-DF2 relaxation in VASP, 2 runs (4 atoms): 139 to 238 s each on 8 vCPUs (Intel Xeon).", "rev-vdW-DF2 relaxation in VASP (16 atoms): 1,046 s on 16 vCPUs (Intel Xeon).", "rev-vdW-DF2 single point and bands in VASP (16 atoms): 661 s on 32 vCPUs (AMD EPYC).", "rev-vdW-DF2 single point and bands with spin–orbit coupling in VASP (16 atoms): 2,173 s on 32 vCPUs (AMD EPYC).", "optB86b-vdW relaxation in VASP, 2 runs (4 atoms): 146 to 241 s each on 8 vCPUs (AMD EPYC, Intel Xeon).", "optB86b-vdW relaxation in VASP (16 atoms): 951 s on 16 vCPUs (AMD EPYC).", "optB86b-vdW single point and bands in VASP (16 atoms): 453 s on 32 vCPUs (AMD EPYC).", "LDA relaxation in VASP, 2 runs (4 atoms): 76 to 93 s each on 8 vCPUs (Intel Xeon).", "LDA relaxation in VASP (16 atoms): 797 s on 16 vCPUs (AMD EPYC).", "LDA single point and bands in VASP (16 atoms): 1,324 s on 32 vCPUs (AMD EPYC).", "r²SCAN+rVV10 single points with spin in VASP (16 atoms): 1,546 s on 32 vCPUs (AMD EPYC).", "r²SCAN+rVV10 single points of the layers, together and alone, in VASP (16 atoms): 693 s on 32 vCPUs (AMD EPYC).", "HSE06-D3(BJ) single point in VASP (16 atoms): 1,754 s on 32 vCPUs (AMD EPYC)."]}